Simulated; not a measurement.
{"formula": "CuGaF5", "space_group": "Immm", "property": "electronic permittivity and Born charges", "method": {"name": "HSE06 perturbation theory, with the ions held, on the structure from r²SCAN, in its magnetic order and averaged over that order's domains", "program": "dft", "known_error": "In our tests of HSE06 on 15 magnetic insulators, beside four in which it gave no value or didn't finish, the electronic permittivity was typically 6% from the measured one, and no crystal's mean error was much over 10%, except in two compounds of Eu, whose values were 20 and 51% too high."}, "notes": ["The indices and the reflectance, at normal incidence, hold well below the gap and above the vibrations, and the polarisability is by Clausius and Mossotti's relation. A single permittivity is a mean over directions, and the single index and the reflectance follow from the mean electronic permittivity. The principal indices are listed lowest first, and the birefringence is their spread.", "Tensors have x along a and y in the plane of a and b, and a Born tensor is that of the atom at its site's listed position, with a row for each direction of the field. An element's sites are numbered in the structure's order.", "The remaining notes are on the crystal's structure and ground state.", "r²SCAN can choose the wrong magnetic order, or give one to a crystal that really has none."], "caution": "Some of these results are doubtful; see the notes after them.", "structure": {"cell": {"a": 3.698, "b": 6.223, "c": 7.455}, "sites": [["Cu", "2a", 0, 0, 0], ["Ga", "2c", 0.5, 0.5, 0], ["F", "2d", 0.5, 0, 0.5], ["F", "4h", 0, 0.3009, 0.5], ["F", "4i", 0, 0, 0.2457]], "relaxed_in": "r²SCAN", "starting_structure": "a calculated one from the Alexandria database"}, "values": {"electronic_permittivity": 2.22, "refractive_index": 1.49, "principal_refractive_indices": [1.471, 1.491, 1.508], "birefringence": 0.038, "reflectance_below_the_gap": 0.039, "electronic_polarisability_Å3_per_formula_unit": 5.92, "electronic_permittivity_tensor": [[2.22, 0, 0], [0, 2.16, 0], [0, 0, 2.27]], "born_charges_e": [{"site": "Cu", "mean": 2.26, "tensor": [[2.34, 0, 0], [0, 1.92, 0], [0, 0, 2.51]]}, {"site": "Ga", "mean": 3.29, "tensor": [[3.22, 0, 0], [0, 3.21, 0], [0, 0, 3.43]]}, {"site": "F1", "mean": -1.14, "tensor": [[-1.92, 0, 0], [0, -0.82, 0], [0, 0, -0.69]]}, {"site": "F2", "mean": -1.12, "tensor": [[-1.18, 0, 0], [0, -1.52, 0], [0, 0, -0.66]]}, {"site": "F3", "mean": -1.08, "tensor": [[-0.64, 0, 0], [0, -0.64, 0], [0, 0, -1.97]]}]}, "ground_state": {"method": "r²SCAN", "program": "dft", "energy_above_hull_meV_per_atom": 62, "magnetic_order": "antiferromagnetic"}, "notes_on_the_results": {"notes": ["Where the gap without exact exchange is narrow or closed, as it is here, HSE06's electronic permittivity can be far off.", "The structure's stability wasn't tested in HSE06. In r²SCAN a vibration at Γ is imaginary, at 58i cm⁻¹.", "The remaining notes are on the crystal's structure and ground state.", "Without a U, the gap in r²SCAN of a compound with moments on an open d shell can be several times too narrow."]}, "run_times": {"this_property": ["HSE06 single point (14 atoms, 45 k-points, spin-polarised): 26 s on 16 vCPUs (Intel Xeon).", "HSE06 DFPT permittivity and Born charges with their ground state (14 atoms, 45 k-points, further k-points of its own for the field's response, spin-polarised): 5.1 min on 32 vCPUs (Intel Xeon).", "Together these used 2.8 vCPU-hours."]}}